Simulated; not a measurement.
{"formula": "Nd2CuO4", "space_group": "I4/mmm", "property": "the band gap in LAK, TASK, mTASK or HLE17, semilocal stand-ins for a hybrid", "method": {"name": "a meta-GGA made for gaps, starting from the crystal as relaxed in r²SCAN+U (U = 3 eV on Cu)", "program": "VASP 6.6.1", "settings": {"functional": "HLE17"}, "run_in": "HLE17", "in_general": "Each meta-GGA is self-consistent on the ground state's structure and magnetic order, without spin–orbit coupling. In our tests against measured gaps, mean errors for s–p semiconductors and wide-gap insulators were: TASK +0.1 and −0.5 eV, mTASK +0.4 and +0.5, LAK −0.2 and −2.4, HLE17 −0.3 and −1.7, and r²SCAN −0.6 and −2.5. All were low for oxides with empty d shells, and TASK averaged −0.7 in oxides and fluorides. VASP gives the levels, and our own scripts find the band edges. Any check in GPAW calls Libxc through a wrapper of our own for LAK and HLE17, and makes some of its PAW files afresh.", "caveats": ["HLE17's authors scaled its exchange and correlation empirically, partly to match semiconductors' measured band gaps, and this crystal may have been among those used.", "Our PAW files hold the 4f electrons of Nd in the core, as those of a trivalent ion, so its 4f moments and levels are left out unless a method treats that shell by name."]}, "structure": {"cell": {"a": 3.957, "c": 12.247}, "sites": [["Nd", "4e", 0, 0, 0.351], ["Cu", "2a", 0, 0, 0], ["O", "4c", 0, 0.5, 0], ["O", "4d", 0, 0.5, 0.25]], "relaxed_in": "r²SCAN+U (U = 3 eV on Cu)", "starting_structure": "a measured one from the Crystallography Open Database"}, "values": {"band_gap_in_HLE17_in_eV": 0.06, "excess_of_the_least_direct_gap_over_the_band_gap_in_HLE17_in_eV": 0.54}, "notes_on_the_results": {"notes": ["Band gap in HLE17, by VASP, on the structure and in the magnetic order that r²SCAN+U gave: 0.06 eV, indirect. The least direct gap is 0.60 eV. That is in the zone of the magnetic cell, which is twice as large as the crystal's primitive cell and folds its bands. It has no U, but was started by a run in r²SCAN with one, in the ground state's filling of the d orbitals, and kept that filling.", "Band gap in r²SCAN+U itself, by our DFT code in the ground state: 0.85 eV, indirect.", "Moments within atomic spheres in HLE17: Cu 0.42 μB (r²SCAN+U has 0.56)."]}, "run_times": {"this_calculation": ["VASP, HLE17 ground state and band-edge search, including its r²SCAN+U start (14 atoms, 120 k-points, spin-polarised): 20 min on 16 vCPUs (Intel Xeon)."]}}